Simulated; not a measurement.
{"reaction": "SiH2(NEt2)2 + NH3 → SiH(NH2)(NEt2)2 + H2", "what": "Exchange of H in bis(diethylamino)silane (BDEAS) with NH3, in the gas", "ligands": {"NEt2": "diethylamido", "NH2": "amido"}, "about": "Each species is calculated as one uncharged molecule in vacuum, in its lowest form found, whatever its form in a real solid, liquid or vapour. Molecules are chosen to fill series, and some have never been made.", "series": ["Exchange of H in SiH2Z2 with NH3, in the gas", "Exchange of H in SiH2(NEt2)2 with a co-reactant, in the gas"], "method": {"program": "The DFT code, in Gaussian basis sets, with all electrons and scalar relativity (X2C).", "structures": "Shapes, conformers and spins were searched with the learned potential OrbMol-v2. The lowest few of each spin were then relaxed in PBE0-D3(BJ), which also gave the harmonic vibrations. That used x2c-TZVPPall on C and H, and the energies' basis on other atoms.", "energies": "Single points on those structures, each with a search for lower electronic states, in x2c-TZVPPall (quadruple zeta from K on) with added diffuse functions, and with no counterpoise correction. Open shells are unrestricted, and so is a singlet where that lowers it. Each species has the spin that is lowest in ωB97M-V, which is the main method. ωB97M(2) is a double hybrid.", "CCSD(T)": "On restricted Hartree–Fock orbitals, in x2c-TZVPPall, plus MP2's change on going to x2c-QZVPPall with added diffuse functions. Hf to Hg instead have cc-pwCVTZ-PP and cc-pwCVQZ-PP, with core potentials. The valence is correlated, with any shells just under it, and the rest is frozen. It isn't extrapolated to a complete basis.", "thermal_terms": "An ideal gas at 1 bar, of rigid rotors with PBE0-D3(BJ)'s unscaled harmonic vibrations. The entropy of modes under about 100 cm⁻¹ is damped by Grimme's formula. Only one conformer counts, so entropies and free energies of floppy molecules are rough. All the methods share these terms, and the spin–orbit shift.", "charges_and_bond_orders": "Intrinsic charges and spin populations come from the DFT code's own form of intrinsic atomic orbitals, and bond orders are Wiberg–Mayer indices in similar orbitals.", "spin_orbit_coupling": "Only degenerate radicals' first-order lowering is counted, from their PBE0 orbitals, or for a free atom from the DFT code's built-in PBE atom."}, "check_against_measurements": "On 30 measured exchange enthalpies (nearly all the mean, per ligand, of replacing all of a centre's halides, methyls or hydrides with HF or water), ωB97M-V is off by a mean of 5 kJ/mol (11%), and passes the marks that were set beforehand. Its changes between like molecules are 19% off, and 58 of the 58 clear ones have the right sign. The other methods' mean errors are PBE0-D3(BJ) 15% on 32, r²SCAN-D4 10% on 32, ωB97M(2) 9.7%, CCSD(T) 7.6%. Cases that the two ωB97M functionals were probably fitted to don't count for those.", "check_of_the_search": "Of 139 random reactions that were searched again, with 2.5 times the effort and other random starts, 0 of 263 species and 2 of 32 saddles came out over 4 kJ/mol lower. The largest fall in a barrier was 41 kJ/mol (13%). The reaction enthalpies moved by a mean of 0.1 kJ/mol (0.04%). That leaves out 1 whose repeat hadn't ended.", "products_less_reactants": {"enthalpy_at_298_K_kJ_per_mol": {"ωB97M-V": -58.3, "PBE0-D3(BJ)": -52.6, "r²SCAN-D4": -59.8, "ωB97M(2)": -57.0, "CCSD(T)": -58.9}, "agreement": "The 5 values agree on its sign. They span 7 kJ/mol, or 12% of ωB97M-V's.", "its_parts_kJ_per_mol": {"ωB97M-V electronic energy": -45.9, "spin–orbit shift": 0.0, "PBE0-D3(BJ) zero-point energy": -14.9, "heating to 298 K": 2.5}, "PBE0-D3(BJ)_entropy_at_298_K_J_per_mol_K": -39, "ωB97M-V_Gibbs_energy_at_1_bar_kJ_per_mol": {"298 K": -47, "500 K": -40, "700 K": -34}, "D3(BJ)_dispersion's_part_of_PBE0's_value_kJ_per_mol": -7.8}, "barrier": {"path": "One step, in the reactant's spin, in which one molecule of the co-reactant binds to the centre, and passes a hydrogen to the leaving ligand's donor atom. No other mechanism was searched, and one may be faster. Any complex of the two reactants isn't calculated here. Where a Lewis acid meets a base such as NH3 or H2O, the barrier from their complex can be higher by 100 kJ/mol or more.", "search": "It's the lowest found in 48 tries with the learned potential OrbMol-v2, refined in PBE0-D3(BJ). Only the potential's own saddle, which lies close by, was followed downhill to both sides.", "check_against_measurements": "This kind of step is unchecked, as the check had no such case. A check on 9 measured activation energies (of β-hydride elimination from alkyls of B, Al and Ga, and of the decay of SiH4, Si2H6 and GeH4) missed its marks, as only 5 gave a saddle in PBE0. With ωB97M-V added for such saddles, 9 of the same cases give one, and ωB97M-V is off by a mean of 10 kJ/mol (6.3%), and most on Si2H6, whose saddle lies under its products. Its changes between like molecules are 83% off, and too few are clear for a verdict.", "from_the_separate_reactants_to_the_saddle_without_tunnelling": {"enthalpy_at_298_K_kJ_per_mol": {"ωB97M-V": 137.8, "PBE0-D3(BJ)": 124.1, "r²SCAN-D4": 122.6, "ωB97M(2)": 141.9, "CCSD(T)": 143.1}, "agreement": "The 5 values agree on its sign. They span 20 kJ/mol, or 15% of ωB97M-V's.", "its_parts_kJ_per_mol": {"ωB97M-V electronic energy": 145.3, "spin–orbit shift": 0.0, "PBE0-D3(BJ) zero-point energy": -1.2, "heating to 298 K": -6.3}, "PBE0-D3(BJ)_entropy_at_298_K_J_per_mol_K": -175, "ωB97M-V_Gibbs_energy_at_1_bar_kJ_per_mol": {"298 K": 190, "500 K": 226, "700 K": 260}, "D3(BJ)_dispersion's_part_of_PBE0's_value_kJ_per_mol": -12.3}, "saddle_in_PBE0-D3(BJ)": {"imaginary_wavenumber_cm⁻¹": 1340, "breaking": [{"bond": "N–H", "length_Å": 1.264, "order": 0.44}, {"bond": "Si–H", "length_Å": 1.86, "order": 0.26}], "forming": [{"bond": "H–H", "length_Å": 1.066, "order": 0.36}, {"bond": "Si–N", "length_Å": 1.878, "order": 0.54}], "moving_hydrogen's_intrinsic_charge_e": 0.24, "centre's_intrinsic_charge_e": 1.18, "atoms_Å": "Si 0.000 0.000 0.000; H 0.149 -0.582 -1.375; H -0.008 0.909 1.622; C -3.188 -1.036 -1.340; C -2.382 0.253 -1.357; N -1.644 0.498 -0.128; C -2.457 1.073 0.928; C -2.556 2.587 0.853; H -2.522 -1.896 -1.247; H -3.885 -1.061 -0.501; H -3.767 -1.149 -2.260; H -1.681 0.223 -2.194; H -3.048 1.103 -1.549; H -3.461 0.636 0.885; H -2.044 0.790 1.897; H -2.926 2.913 -0.122; H -1.574 3.038 1.010; H -3.235 2.977 1.616; C 0.225 -3.601 0.117; C 1.226 -2.459 0.181; N 0.730 -1.285 0.884; C 0.829 -1.393 2.328; C 2.184 -0.971 2.871; H -0.657 -3.298 -0.450; H -0.105 -3.901 1.113; H 0.661 -4.477 -0.370; H 2.148 -2.802 0.666; H 1.506 -2.174 -0.835; H 0.053 -0.782 2.790; H 0.620 -2.428 2.625; H 2.993 -1.533 2.398; H 2.353 0.091 2.680; H 2.247 -1.137 3.949; N 1.167 1.462 -0.163; H 0.664 1.451 0.997; H 2.151 1.249 -0.266; H 0.890 2.195 -0.803"}}, "rates": {"method": "Transition-state theory for this one path, with no tunnelling or recrossing, for a free precursor molecule in 100 Pa of the co-reactant. It's capped where the step or its reverse would outrun the collisions of hard spheres 5 Å across. Where the two bind by over about 90 kJ/mol, most of the precursor can be held as their complex, and reacts more slowly than this. It's the forward rate alone, in the high-pressure limit, so a small molecule at a reactor's pressure can be far slower, and a surface far faster. The rates aren't checked against measurements, and an error of 10 kJ/mol changes one 8-fold at 300 °C. The methods share their entropies, whose error can be tenfold too, and isn't in the spread.", "200 °C": {"log10_of_the_rate_per_s": {"ωB97M-V": -14.4, "PBE0-D3(BJ)": -12.9, "r²SCAN-D4": -12.7, "ωB97M(2)": -14.8, "CCSD(T)": -15.0}, "spread_across_methods_in_powers_of_ten": 2.3, "in_ωB97M-V": {"set_by": "the saddle", "ΔH_kJ_per_mol": 138, "log10_of_the_prefactor_of_exp(−ΔH/RT)_per_s": 0.8}}, "300 °C": {"log10_of_the_rate_per_s": {"ωB97M-V": -11.7, "PBE0-D3(BJ)": -10.4, "r²SCAN-D4": -10.3, "ωB97M(2)": -12.0, "CCSD(T)": -12.1}, "spread_across_methods_in_powers_of_ten": 1.9, "in_ωB97M-V": {"set_by": "the saddle", "ΔH_kJ_per_mol": 138, "log10_of_the_prefactor_of_exp(−ΔH/RT)_per_s": 1.0}}, "400 °C": {"log10_of_the_rate_per_s": {"ωB97M-V": -9.7, "PBE0-D3(BJ)": -8.6, "r²SCAN-D4": -8.5, "ωB97M(2)": -10.0, "CCSD(T)": -10.1}, "spread_across_methods_in_powers_of_ten": 1.6, "in_ωB97M-V": {"set_by": "the saddle", "ΔH_kJ_per_mol": 139, "log10_of_the_prefactor_of_exp(−ΔH/RT)_per_s": 1.1}}}, "species": [{"species": "SiH2(NEt2)2", "name": "bis(diethylamino)silane (BDEAS)", "formula": "C8H22N2Si", "spin": "singlet", "starts_relaxed": {"by the learned potential": 52, "by DFT, until clearly higher": 2}, "in_PBE0-D3(BJ)": {"bonds_to_the_centre": [{"ligand": "H", "count": 2, "distances_Å": {"Si–H": 1.49}, "bond_order": 0.89, "relaxed_force_constant_N_per_m": 271, "ligand's_intrinsic_charge_e": -0.17}, {"ligand": "NEt2", "count": 2, "distances_Å": {"Si–N": 1.713}, "bond_order": 0.87, "relaxed_force_constant_N_per_m": 434, "ligand's_intrinsic_charge_e": -0.34}], "angles_degrees": {"H–Si–H": [111], "H–Si–N": [103, 113], "N–Si–N": [114]}, "centre's_charge_e": {"intrinsic": 1.03, "Bader": 2.95}, "dipole_moment_D": 1.05, "highest_filled_level_eV": -6.03, "orbital_gap_eV": 5.82, "zero_point_energy_kJ_per_mol": 778.3, "entropy_at_298_K_J_per_mol_K": 522, "strongest_harmonic_infrared_bands_[cm⁻¹,km/mol]": [[910, 231], [1062, 138], [1230, 157], [2179, 277], [3122, 179]], "atoms_Å": "Si 0.000 0.000 0.000; H 0.528 0.168 -1.383; H 0.442 1.119 0.882; C -3.096 -1.973 0.169; C -2.506 -0.857 -0.678; N -1.709 0.091 0.076; C -2.436 1.086 0.834; C -3.022 2.205 -0.013; H -2.301 -2.560 0.630; H -3.730 -1.576 0.965; H -3.709 -2.641 -0.441; H -1.877 -1.298 -1.458; H -3.308 -0.331 -1.210; H -3.237 0.604 1.408; H -1.754 1.517 1.572; H -3.709 1.821 -0.769; H -2.229 2.751 -0.527; H -3.578 2.910 0.610; C 0.701 -3.621 -0.845; C 1.429 -2.373 -0.369; N 0.629 -1.520 0.482; C 0.399 -1.985 1.835; C 1.604 -1.835 2.751; H -0.181 -3.351 -1.429; H 0.372 -4.241 -0.009; H 1.353 -4.233 -1.472; H 2.353 -2.665 0.146; H 1.744 -1.790 -1.237; H -0.444 -1.424 2.251; H 0.073 -3.033 1.825; H 2.460 -2.403 2.383; H 1.902 -0.787 2.821; H 1.374 -2.196 3.756"}}, {"species": "NH3", "name": "ammonia", "formula": "H3N", "smiles": "N", "spin": "singlet"}, {"species": "SiH(NH2)(NEt2)2", "name": "aminobis(diethylamino)silane", "formula": "C8H23N3Si", "spin": "singlet", "starts_relaxed": {"by the learned potential": 52, "by DFT, until clearly higher": 2}, "in_PBE0-D3(BJ)": {"bonds_to_the_centre": [{"ligand": "H", "count": 1, "distances_Å": {"Si–H": 1.488}, "bond_order": 0.85, "relaxed_force_constant_N_per_m": 274, "ligand's_intrinsic_charge_e": -0.19}, {"ligand": "NH2", "count": 1, "distances_Å": {"Si–N": 1.715}, "bond_order": 0.87, "relaxed_force_constant_N_per_m": 396, "ligand's_intrinsic_charge_e": -0.36}, {"ligand": "NEt2", "count": 2, "distances_Å": {"Si–N": 1.72}, "bond_order": 0.84, "relaxed_force_constant_N_per_m": 414, "ligand's_intrinsic_charge_e": -0.36}], "angles_degrees": {"H–Si–N": [104, 119], "N–Si–N": [105, 106, 121]}, "centre's_charge_e": {"intrinsic": 1.28, "Bader": 3.06}, "dipole_moment_D": 0.52, "highest_filled_level_eV": -5.8, "orbital_gap_eV": 5.59, "zero_point_energy_kJ_per_mol": 827.7, "entropy_at_298_K_J_per_mol_K": 545, "strongest_harmonic_infrared_bands_[cm⁻¹,km/mol]": [[874, 141], [958, 135], [1060, 152], [1229, 177], [3122, 206]], "atoms_Å": "Si 0.000 0.000 0.000; H -0.108 -1.484 -0.015; N -0.977 0.911 -1.075; H -0.772 0.934 -2.059; H -1.961 1.011 -0.896; C 2.553 1.689 -2.342; C 2.068 1.629 -0.902; N 1.615 0.311 -0.502; C 2.663 -0.637 -0.181; C 3.306 -0.424 1.183; H 3.377 0.995 -2.518; H 2.905 2.692 -2.591; H 1.746 1.427 -3.029; H 1.243 2.334 -0.778; H 2.869 1.979 -0.236; H 3.435 -0.605 -0.958; H 2.239 -1.644 -0.223; H 4.104 -1.151 1.354; H 2.566 -0.535 1.979; H 3.742 0.573 1.272; C 0.632 2.352 2.667; C -0.622 1.815 1.990; N -0.533 0.426 1.580; C -0.577 -0.550 2.648; C -1.967 -0.749 3.233; H 0.873 1.795 3.574; H 1.490 2.286 1.995; H 0.497 3.399 2.949; H -0.835 2.416 1.102; H -1.482 1.949 2.657; H 0.120 -0.280 3.452; H -0.221 -1.506 2.255; H -2.366 0.177 3.650; H -2.657 -1.096 2.462; H -1.945 -1.489 4.036"}}, {"species": "H2", "name": "hydrogen", "formula": "H2", "smiles": "[H][H]", "spin": "singlet"}], "run_times": ["search over shapes, conformers and spins, with the learned potential OrbMol-v2, 4 runs (2 to 35 atoms): 10 to 227 s each on 4 vCPUs (AMD EPYC, Intel Xeon).", "PBE0-D3(BJ) relaxations and vibrations, in the DFT code, 2 runs (33 to 35 atoms): 89 to 110 s each on 16 vCPUs (AMD EPYC).", "single points in four functionals, with PBE0's charges and bond orders, in the DFT code, 3 runs (33 to 37 atoms): 88 to 125 s each on 16 vCPUs (AMD EPYC).", "PBE0-D3(BJ) relaxations and vibrations, in the DFT code, 2 runs (2 to 4 atoms): 3 to 7 s each on 4 vCPUs (AMD EPYC).", "single points in four functionals, with PBE0's charges and bond orders, in the DFT code, 2 runs (2 to 4 atoms): 10 to 15 s each on 4 vCPUs (AMD EPYC).", "CCSD(T) in a triple-zeta basis, and MP2 in a quadruple-zeta one, in the DFT code, 2 runs (33 to 35 atoms): 51 to 65 s each on one H200.", "CCSD(T) in a triple-zeta basis, and MP2 in a quadruple-zeta one, in the DFT code, 2 runs (2 to 4 atoms): 3 s each on 4 vCPUs (AMD EPYC).", "search for the saddle point, with the learned potential OrbMol-v2 (37 atoms): 1,212 s on 4 vCPUs (AMD EPYC).", "PBE0-D3(BJ) saddle search and vibrations, in the DFT code (37 atoms): 114 s on 16 vCPUs (AMD EPYC).", "CCSD(T) in a triple-zeta basis, and MP2 in a quadruple-zeta one, in the DFT code (37 atoms): 53 s on one H100."]}